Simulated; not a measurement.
{"material": "amorphous SiO₂/largely crystalline HfO₂ with an oxide layer of 75% Tl and 25% Ti", "family": "dipole layers between amorphous silica and largely crystalline hafnia", "design": {"dopant": "Tl", "codopant": "Ti", "share": 25}, "added_cations_1e14_per_cm2": {"Ti": 1.81, "Tl": 5.44}, "method": "Learned potentials made this structure. NEP89 quenched the two films, and PET-MAD relaxed them, and then, with every mass set to 25 u, melted the middle of the stack at 5000 K, held it at 3200 K for 4.5 ps, cooled it to 1400 K in 9 ps and then to 100 K, and relaxed it. r²SCAN at 500 eV (PAW, Γ point, dipole correction) then relaxed it for up to 12 steps, towards 0.12 eV/Å. Atoms tagged 0 stayed where the potentials put them, and those tagged 2 moved as one body. The undoped stacks' and crystalline oxides' values were calculated beforehand in the DFT code, with the same PAW files. A threshold shift is the vacuum step of a blank, which is the same stack with a layer of HfO₂, less this stack's.", "check_against_measurements": "This method missed its check: for six elements, differences between mean shifts were 0.32 V off, where 0.25 was allowed and predicting no change gives 0.44. That supports a large change's direction, and not its size. The other quantities are unchecked. Measured with Ti alone, in other stacks: about +0.25 V for 1 nm of its oxide (Maeng et al., Applied Physics Letters 96, 082905, 2010). No measured shift was compared for Tl.", "limits": "There is no silicon channel, gate metal or fixed charge, and the layer was put at the interface by hand. The potentials have no explicit long-range electrostatics. PET-MAD's energies favour large dipoles more than r²SCAN's do, so it probably exaggerates differences between layers. The slab's free faces can set its gap. The melt's height is fixed by an assumed volume for each oxide, which the added thickness mostly repeats.", "note": "This is one small glass. Its step scatters from glass to glass by 0.6 to 1.2 V, depending on the layer, so only the mean of many is a prediction. A state's shares are as the DFT code divides it among the atoms, and another division would give other shares.", "zero_of_the_shifts": "The blank only adds HfO₂ to HfO₂, which should shift nothing, yet its vacuum step lies 0.26 ± 0.05 V from that of the stack with no layer, for an unknown cause. So the zero of these shifts is unsure by about that much, and those from the blank were mostly more negative than the measured ones.", "threshold_shift_of_all_cells_V": {"mean": -0.962, "standard_error": 0.072, "cells": 125, "mean_from_the_stack_with_no_layer": -0.69}, "r2SCAN": {"vacuum_step_hafnia_less_silica_eV": -0.505, "slab_gap_eV": 3.423, "highest_filled_state_shares": {"O": 0.95, "Si": 0.0, "Hf": 0.05, "Ti": 0.0, "Tl": 0.0}, "lowest_empty_state_shares": {"O": 0.25, "Si": 0.0, "Hf": 0.04, "Ti": 0.23, "Tl": 0.47}, "threshold_shift_V": -0.918, "largest_force_left_eV_per_angstrom": 0.048, "dopants": {"Ti": {"effective_coordination_number": 4.58, "oxygen_bond_angstrom": 1.885, "share_of_its_oxygens_on_Si": 0.0, "share_of_its_oxygens_on_Hf": 1.0}, "Tl": {"effective_coordination_number": 3.44, "oxygen_bond_angstrom": 2.635, "share_of_its_oxygens_on_Si": 0.55, "share_of_its_oxygens_on_Hf": 0.5}}, "Si_O_Si_bridges": 46, "oxygens_on_one_Si": 4, "O_O_bonds": 0}, "structure_from_the_learned_potentials": {"cell_angstrom": [10.5, 10.5, 29.0], "elements": "O O Si O O O O O O Si Si O Si Si Si O O O Si O O O Si O O O Si Si O O Si O O O Si O Si O O Si O O O O O Si O Si O Si Si O O Si Si Si O O O O O Si O O O O Si Si O O O O Hf Hf O Hf O O Hf O Hf O O Hf Hf O Hf O Hf O O O O O O Hf O O O O O Hf O Hf O O Hf Hf O O Hf O O O O O O O O O Hf O O O O Hf O O Hf Hf Hf O O Hf O Hf Hf O O O O O Hf O O O Ti Ti Tl O Tl O O O Tl Tl Tl O Tl", "tags": "100001000111110101000100000111101001000111011101100111001001000100101010111212121111222121222211111122111121212122212122121122121111222222221122111111111111111", "positions_angstrom": [[5.36, 4.722, 10.035], [2.27, 1.735, 8.269], [4.449, 5.534, 6.072], [8.019, 7.15, 5.079], [8.524, 3.012, 6.304], [0.262, 4.566, 10.393], [5.318, 6.712, 5.331], [0.569, 9.319, 8.519], [6.514, 10.289, 7.569], [2.862, 0.736, 9.442], [0.715, 7.106, 12.172], [5.715, 8.637, 9.526], [2.934, 1.949, 13.034], [2.284, 9.723, 11.824], [6.81, 8.898, 8.387], [2.516, 2.41, 14.473], [5.598, 1.404, 5.706], [8.323, 9.053, 9.031], [6.651, 0.181, 5.971], [6.735, 7.722, 7.277], [9.37, 0.597, 7.723], [3.596, 8.844, 11.372], [8.494, 4.187, 7.416], [1.124, 5.967, 8.195], [9.398, 8.479, 6.77], [2.342, 7.92, 7.048], [1.857, 1.486, 6.681], [9.758, 3.324, 10.039], [4.232, 1.216, 10.195], [1.678, 5.85, 12.664], [7.453, 3.319, 11.95], [7.057, 4.287, 8.116], [4.138, 5.085, 12.404], [2.818, 5.676, 5.978], [5.484, 4.293, 8.461], [2.392, 3.158, 12.038], [4.62, 2.615, 6.204], [8.17, 0.663, 5.534], [8.886, 5.684, 7.0], [5.172, 8.649, 11.051], [9.746, 6.93, 12.74], [6.637, 4.726, 12.294], [1.88, 10.378, 6.45], [1.291, 8.621, 12.471], [10.164, 1.9, 10.515], [1.21, 5.697, 9.762], [4.791, 5.529, 7.667], [2.639, 4.767, 11.889], [5.591, 7.114, 11.54], [1.972, 9.331, 7.683], [1.638, 6.504, 6.728], [8.366, 3.849, 10.722], [4.535, 1.743, 12.762], [5.418, 5.456, 11.5], [9.27, 1.555, 6.4], [6.573, 7.714, 5.657], [0.756, 7.069, 10.515], [0.367, 1.914, 6.122], [4.869, 4.063, 5.472], [5.795, 10.062, 11.664], [4.868, 2.918, 7.806], [9.285, 6.987, 6.118], [3.149, 9.836, 8.675], [6.554, 2.108, 11.26], [9.59, 3.572, 8.444], [6.321, 9.27, 5.184], [5.288, 1.133, 11.457], [9.541, 9.507, 8.026], [1.833, 0.184, 10.587], [3.066, 2.214, 5.884], [2.663, 5.23, 10.309], [0.346, 6.641, 5.726], [4.887, 4.327, 19.772], [8.416, 4.335, 19.775], [10.119, 0.467, 20.215], [3.15, 0.737, 22.384], [4.956, 0.486, 18.336], [8.4, 9.829, 21.905], [4.9, 9.569, 19.808], [6.649, 7.424, 23.918], [10.07, 1.718, 18.512], [6.66, 0.468, 20.287], [10.173, 5.732, 20.164], [6.697, 1.761, 18.735], [10.15, 5.984, 22.395], [3.146, 4.61, 23.869], [8.403, 3.32, 23.491], [4.973, 8.178, 18.226], [4.901, 8.572, 23.489], [8.326, 2.951, 18.218], [1.401, 7.101, 22.103], [4.898, 1.855, 22.098], [4.9, 7.103, 22.1], [3.148, 9.861, 23.852], [8.336, 5.735, 18.302], [8.405, 9.594, 19.784], [2.413, 0.382, 12.957], [2.984, 6.821, 16.407], [1.389, 5.723, 18.194], [10.14, 8.482, 19.968], [10.148, 7.423, 23.918], [3.15, 5.984, 22.395], [3.183, 8.455, 20.022], [1.321, 4.308, 19.736], [3.057, 2.026, 16.893], [10.117, 3.163, 20.067], [6.649, 5.987, 22.392], [1.338, 2.685, 16.075], [10.154, 2.17, 23.912], [3.215, 0.465, 20.236], [8.4, 8.574, 23.49], [6.623, 5.725, 20.267], [8.405, 4.579, 21.912], [1.404, 1.854, 22.093], [1.395, 9.826, 21.905], [5.076, 2.944, 18.23], [6.652, 9.866, 23.861], [3.144, 5.695, 20.166], [4.905, 9.827, 21.906], [10.155, 4.613, 23.869], [1.43, 9.637, 19.778], [3.15, 2.167, 23.918], [6.656, 8.443, 20.126], [0.945, 3.224, 18.009], [4.895, 4.577, 21.912], [4.899, 3.32, 23.493], [1.008, 4.546, 15.438], [6.65, 4.613, 23.863], [3.246, 7.043, 18.519], [6.658, 7.017, 18.7], [10.026, 7.084, 18.496], [1.454, 8.254, 18.234], [8.398, 7.103, 22.101], [10.152, 0.735, 22.385], [6.65, 2.173, 23.914], [1.4, 8.57, 23.489], [6.65, 0.738, 22.386], [3.152, 7.421, 23.921], [10.149, 9.864, 23.86], [8.401, 1.854, 22.098], [1.471, 0.601, 18.386], [3.088, 3.158, 19.74], [1.403, 3.319, 23.491], [1.4, 4.575, 21.91], [10.368, 7.038, 16.4], [10.232, 1.578, 16.316], [1.359, 6.059, 16.343], [3.438, 1.652, 18.587], [7.921, 1.773, 15.394], [8.304, 8.21, 18.212], [8.855, 5.607, 14.593], [4.98, 5.668, 18.25], [6.668, 3.209, 20.15], [8.33, 0.463, 18.296], [1.899, 9.63, 16.1], [8.442, 6.59, 10.65], [9.468, 0.601, 12.223], [8.263, 2.8, 13.212], [4.75, 4.154, 15.996]]}, "structure_after_r2SCAN": {"cell_angstrom": [10.5, 10.5, 29.0], "elements": "O O Si O O O O O O Si Si O Si Si Si O O O Si O O O Si O O O Si Si O O Si O O O Si O Si O O Si O O O O O Si O Si O Si Si O O Si Si Si O O O O O Si O O O O Si Si O O O O Hf Hf O Hf O O Hf O Hf O O Hf Hf O Hf O Hf O O O O O O Hf O O O O O Hf O Hf O O Hf Hf O O Hf O O O O O O O O O Hf O O O O Hf O O Hf Hf Hf O O Hf O Hf Hf O O O O O Hf O O O Ti Ti Tl O Tl O O O Tl Tl Tl O Tl", "tags": "100001000111110101000100000111101001000111011101100111001001000100101010111212121111222121222211111122111121212122212122121122121111222222221122111111111111111", "positions_angstrom": [[5.346, 4.726, 10.031], [2.27, 1.735, 8.269], [4.449, 5.534, 6.072], [8.019, 7.15, 5.079], [8.524, 3.012, 6.304], [0.113, 4.705, 10.4], [5.318, 6.712, 5.331], [0.569, 9.319, 8.519], [6.514, 10.289, 7.569], [2.854, 0.735, 9.457], [0.763, 7.142, 12.172], [5.715, 8.664, 9.532], [2.917, 1.954, 13.188], [2.28, 9.758, 11.849], [6.81, 8.898, 8.387], [2.512, 2.348, 14.66], [5.598, 1.404, 5.706], [8.323, 9.046, 9.024], [6.651, 0.181, 5.971], [6.735, 7.722, 7.277], [9.37, 0.597, 7.723], [3.586, 8.882, 11.373], [8.494, 4.187, 7.416], [1.124, 5.967, 8.195], [9.398, 8.479, 6.77], [2.342, 7.92, 7.048], [1.857, 1.486, 6.681], [9.72, 3.372, 10.052], [4.203, 1.231, 10.24], [1.688, 5.867, 12.666], [7.436, 3.343, 11.987], [7.057, 4.287, 8.116], [4.134, 5.089, 12.386], [2.818, 5.676, 5.978], [5.484, 4.293, 8.461], [2.344, 3.173, 12.221], [4.62, 2.615, 6.204], [8.17, 0.663, 5.534], [8.886, 5.684, 7.0], [5.161, 8.676, 11.056], [9.794, 6.969, 12.752], [6.638, 4.77, 12.299], [1.88, 10.378, 6.45], [1.322, 8.641, 12.516], [10.225, 1.991, 10.562], [1.193, 5.712, 9.772], [4.791, 5.529, 7.667], [2.626, 4.75, 11.931], [5.56, 7.132, 11.528], [1.972, 9.331, 7.683], [1.638, 6.504, 6.728], [8.297, 3.826, 10.7], [4.5, 1.742, 12.836], [5.415, 5.47, 11.494], [9.27, 1.555, 6.4], [6.573, 7.714, 5.657], [0.849, 7.117, 10.52], [0.367, 1.914, 6.122], [4.869, 4.063, 5.472], [5.773, 10.083, 11.69], [4.868, 2.918, 7.806], [9.285, 6.987, 6.118], [3.149, 9.836, 8.675], [6.505, 2.14, 11.332], [9.59, 3.572, 8.444], [6.321, 9.27, 5.184], [5.251, 1.155, 11.518], [9.541, 9.507, 8.026], [1.816, 0.188, 10.594], [3.066, 2.214, 5.884], [2.59, 5.097, 10.32], [0.346, 6.641, 5.726], [5.305, 5.086, 20.032], [8.828, 5.081, 20.034], [10.565, 1.206, 20.432], [3.573, 1.476, 22.631], [5.363, 1.249, 18.58], [8.823, 10.568, 22.152], [5.314, 10.32, 20.049], [7.072, 8.163, 24.166], [10.463, 2.481, 18.756], [7.066, 1.197, 20.54], [10.593, 6.471, 20.409], [7.109, 2.517, 19.023], [10.572, 6.724, 22.642], [3.569, 5.35, 24.116], [8.826, 4.059, 23.739], [5.387, 8.927, 18.481], [5.324, 9.311, 23.736], [8.73, 3.702, 18.483], [1.824, 7.84, 22.35], [5.321, 2.595, 22.345], [5.323, 7.842, 22.348], [3.571, 10.6, 24.099], [8.756, 6.474, 18.556], [8.83, 10.324, 20.031], [2.379, 0.41, 12.991], [3.353, 7.483, 16.652], [1.838, 6.451, 18.493], [10.566, 9.218, 20.216], [10.571, 8.162, 24.165], [3.573, 6.723, 22.642], [3.586, 9.21, 20.25], [1.73, 5.02, 19.992], [3.558, 2.94, 17.079], [10.534, 3.903, 20.328], [7.072, 6.726, 22.639], [1.758, 3.251, 16.301], [10.577, 2.91, 24.159], [3.634, 1.221, 20.47], [8.823, 9.314, 23.737], [7.038, 6.469, 20.505], [8.828, 5.318, 22.159], [1.827, 2.594, 22.34], [1.818, 10.566, 22.152], [5.513, 3.702, 18.506], [7.075, 10.606, 24.108], [3.583, 6.443, 20.42], [5.328, 10.567, 22.153], [10.578, 5.352, 24.116], [1.853, 10.411, 19.997], [3.573, 2.906, 24.166], [7.08, 9.183, 20.364], [1.327, 3.975, 18.214], [5.318, 5.316, 22.16], [5.322, 4.059, 23.74], [1.603, 5.101, 15.593], [7.073, 5.353, 24.11], [3.654, 7.791, 18.769], [7.078, 7.767, 18.944], [10.46, 7.807, 18.76], [1.838, 9.005, 18.469], [8.821, 7.843, 22.348], [10.575, 1.475, 22.632], [7.073, 2.912, 24.162], [1.823, 9.31, 23.737], [7.073, 1.477, 22.634], [3.575, 8.16, 24.168], [10.572, 10.604, 24.107], [8.824, 2.594, 22.346], [1.946, 1.388, 18.572], [3.498, 3.902, 19.961], [1.826, 4.059, 23.738], [1.823, 5.315, 22.157], [10.815, 7.598, 16.618], [10.572, 2.259, 16.612], [1.806, 6.6, 16.624], [3.841, 2.408, 18.8], [8.265, 2.287, 15.7], [8.746, 8.948, 18.451], [9.38, 5.862, 14.854], [5.389, 6.415, 18.491], [7.089, 3.95, 20.435], [8.729, 1.204, 18.557], [1.696, 10.102, 16.169], [8.441, 6.587, 10.731], [9.595, 0.779, 12.382], [8.28, 2.851, 13.233], [5.172, 4.871, 16.31]]}, "run_times": ["melt and quench of 2 cells with the learned potential PET-MAD, 64 runs (159 atoms): 1,997 to 5,311 s each on 4 vCPUs (AMD EPYC, Intel Xeon).", "r²SCAN relaxation, 125 runs (159 atoms): 112 to 1,273 s each on 16 vCPUs (AMD EPYC, Intel Xeon).", "HSE06 single point, 4 runs (159 atoms): 459 to 720 s each on 16 vCPUs (AMD EPYC)."]}